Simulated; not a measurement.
{"material": "amorphous SiO₂/largely crystalline HfO₂ with an oxide layer of 50% Ce and 50% Mg", "family": "dipole layers between amorphous silica and largely crystalline hafnia", "design": {"dopant": "Ce", "codopant": "Mg", "share": 50}, "added_cations_1e14_per_cm2": {"Ce": 3.63, "Mg": 3.63}, "method": "Learned potentials made this structure. NEP89 quenched the two films, and PET-MAD relaxed them, and then, with every mass set to 25 u, melted the middle of the stack at 5000 K, held it at 3200 K for 4.5 ps, cooled it to 1400 K in 9 ps and then to 100 K, and relaxed it. r²SCAN at 500 eV (PAW, Γ point, dipole correction) then relaxed it for up to 12 steps, towards 0.12 eV/Å. Atoms tagged 0 stayed where the potentials put them, and those tagged 2 moved as one body. The undoped stacks' and crystalline oxides' values were calculated beforehand in the DFT code, with the same PAW files. A threshold shift is the vacuum step of a blank, which is the same stack with a layer of HfO₂, less this stack's.", "check_against_measurements": "This method missed its check: for six elements, differences between mean shifts were 0.32 V off, where 0.25 was allowed and predicting no change gives 0.44. That supports a large change's direction, and not its size. The other quantities are unchecked. No measured shift was compared for Ce.", "limits": "There is no silicon channel, gate metal or fixed charge, and the layer was put at the interface by hand. The potentials have no explicit long-range electrostatics. PET-MAD's energies favour large dipoles more than r²SCAN's do, so it probably exaggerates differences between layers. The slab's free faces can set its gap. The melt's height is fixed by an assumed volume for each oxide, which the added thickness mostly repeats.", "note": "This is one small glass. Its step scatters from glass to glass by 0.6 to 1.2 V, depending on the layer, so only the mean of many is a prediction. A state's shares are as the DFT code divides it among the atoms, and another division would give other shares.", "zero_of_the_shifts": "The blank only adds HfO₂ to HfO₂, which should shift nothing, yet its vacuum step lies 0.26 ± 0.05 V from that of the stack with no layer, for an unknown cause. So the zero of these shifts is unsure by about that much, and those from the blank were mostly more negative than the measured ones.", "threshold_shift_of_all_cells_V": {"mean": -0.422, "standard_error": 0.064, "cells": 125, "mean_from_the_stack_with_no_layer": -0.147}, "r2SCAN": {"vacuum_step_hafnia_less_silica_eV": -1.905, "slab_gap_eV": 1.412, "highest_filled_state_shares": {"O": 0.93, "Si": 0.02, "Hf": 0.02, "Ce": 0.01, "Mg": 0.01}, "lowest_empty_state_shares": {"O": 0.04, "Si": 0.0, "Hf": 0.0, "Ce": 0.96, "Mg": 0.0}, "threshold_shift_V": -0.094, "largest_force_left_eV_per_angstrom": 0.106, "dopants": {"Ce": {"effective_coordination_number": 4.84, "oxygen_bond_angstrom": 2.213, "share_of_its_oxygens_on_Si": 0.41, "share_of_its_oxygens_on_Hf": 0.59}, "Mg": {"effective_coordination_number": 4.17, "oxygen_bond_angstrom": 1.999, "share_of_its_oxygens_on_Si": 0.62, "share_of_its_oxygens_on_Hf": 0.38}}, "Si_O_Si_bridges": 41, "oxygens_on_one_Si": 14, "O_O_bonds": 0}, "HSE06_on_that_structure": {"vacuum_step_hafnia_less_silica_eV": -2.034, "slab_gap_eV": 2.845}, "structure_from_the_learned_potentials": {"cell_angstrom": [10.5, 10.5, 28.0], "elements": "O O O O Si O O Si O O O Si O O Si O O Si O O O O O O O O O O Si O Si O Si O O Si O Si O O O O Si O Si O O Si O O Si Si Si O O Si O O O O O Si Si O Si Si O Si Si Si O O O O O O O O O O O Hf Hf O Hf Hf O O O O O O O O O O O O O Hf O Hf O Hf O O O Hf O O O O Hf O O O O O Hf O Hf O Hf Hf Hf Hf Hf Hf Hf Hf O O O Hf Hf O O Hf O O O Hf O Hf Ce Ce O O O O O Mg Ce O O Mg O O O Mg Ce O O Mg", "tags": "10111101010011110011001101001001100010001001010101010111000000010100100111211111222121211122212122222212121112221111221211211111212212222222111211111111111111111111", "positions_angstrom": [[1.019, 1.823, 9.908], [8.316, 8.392, 5.348], [4.264, 6.63, 11.752], [10.366, 3.076, 12.118], [0.409, 3.245, 10.511], [8.555, 4.955, 12.394], [6.318, 6.711, 5.17], [4.128, 3.543, 13.881], [1.421, 1.264, 5.423], [5.848, 0.37, 10.411], [6.534, 1.057, 5.848], [5.37, 5.598, 5.861], [3.536, 9.826, 9.928], [4.598, 5.576, 9.598], [8.702, 9.071, 11.431], [1.452, 4.42, 10.449], [9.181, 1.003, 5.49], [1.27, 0.757, 8.72], [9.914, 9.988, 11.974], [3.417, 3.278, 15.321], [0.269, 9.429, 5.624], [5.67, 9.144, 5.656], [7.399, 9.522, 12.272], [2.954, 7.461, 8.829], [2.613, 5.385, 7.464], [6.765, 6.312, 11.016], [7.86, 4.992, 8.026], [8.038, 2.604, 7.206], [5.298, 6.784, 10.55], [3.978, 0.631, 5.624], [2.709, 4.539, 6.08], [9.164, 6.12, 10.004], [2.378, 8.721, 9.709], [3.137, 3.019, 6.377], [5.168, 0.045, 7.922], [8.206, 8.943, 8.248], [1.189, 9.679, 9.173], [0.126, 0.5, 6.007], [1.202, 4.577, 5.488], [2.591, 0.856, 7.793], [1.934, 0.089, 19.049], [9.595, 8.329, 7.67], [6.825, 8.054, 5.931], [5.481, 8.243, 9.78], [2.78, 1.459, 6.292], [2.919, 3.751, 12.83], [8.992, 4.563, 5.686], [8.322, 6.175, 11.382], [10.44, 6.802, 5.696], [0.897, 0.983, 13.693], [10.389, 5.257, 6.169], [2.097, 8.141, 12.723], [3.793, 6.082, 8.305], [8.868, 7.548, 12.084], [9.525, 3.575, 9.688], [0.019, 10.202, 13.536], [3.939, 5.173, 5.192], [8.042, 10.459, 7.683], [7.034, 8.044, 7.56], [0.086, 0.824, 7.619], [4.993, 6.322, 7.262], [9.786, 8.22, 6.054], [7.77, 4.099, 6.676], [8.371, 9.006, 9.852], [9.235, 4.966, 8.895], [5.076, 9.85, 9.451], [6.305, 4.276, 6.018], [5.329, 0.082, 6.299], [8.851, 3.39, 12.801], [7.97, 1.132, 6.571], [10.423, 5.112, 7.803], [1.835, 8.187, 11.137], [9.966, 7.028, 19.141], [10.364, 3.572, 19.084], [5.89, 7.067, 22.776], [4.898, 1.816, 17.272], [2.434, 8.846, 17.412], [9.917, 0.056, 19.125], [9.078, 7.107, 15.214], [4.796, 7.074, 19.147], [8.653, 1.816, 21.014], [1.933, 8.812, 22.403], [4.519, 0.064, 21.303], [7.606, 1.652, 16.907], [9.766, 3.566, 21.303], [6.256, 5.259, 18.665], [5.931, 5.31, 20.82], [7.572, 8.825, 16.835], [2.0, 7.048, 19.025], [4.93, 5.357, 17.091], [8.332, 7.062, 22.829], [3.08, 0.063, 22.827], [3.404, 5.314, 21.015], [4.871, 8.778, 17.096], [0.639, 7.065, 22.775], [2.388, 2.186, 17.806], [5.89, 3.563, 22.778], [0.682, 8.812, 20.818], [3.081, 3.563, 22.831], [1.932, 5.313, 22.403], [8.332, 0.063, 22.827], [7.185, 8.812, 22.404], [10.099, 8.779, 17.228], [1.933, 1.811, 22.403], [7.508, 5.39, 16.796], [0.681, 5.314, 20.816], [4.814, 10.499, 19.169], [0.936, 8.81, 18.737], [3.344, 0.145, 15.674], [3.403, 1.815, 21.014], [8.655, 8.813, 21.014], [8.652, 5.314, 21.013], [4.34, 9.131, 15.056], [7.344, 10.498, 18.786], [2.354, 5.115, 17.483], [0.896, 8.757, 13.658], [8.331, 3.565, 22.83], [5.931, 1.805, 20.821], [3.456, 7.051, 17.547], [0.68, 1.804, 20.819], [3.734, 3.559, 17.229], [10.16, 1.578, 17.007], [7.183, 1.812, 22.405], [6.17, 8.803, 18.636], [3.432, 0.251, 17.635], [0.774, 5.427, 18.73], [0.7, 1.702, 18.726], [8.784, 7.098, 17.295], [4.518, 3.565, 21.307], [6.308, 1.816, 18.645], [3.081, 7.063, 22.828], [5.931, 8.811, 20.82], [7.305, 7.07, 18.763], [9.769, 0.064, 21.301], [7.184, 5.313, 22.405], [3.403, 8.813, 21.013], [0.64, 3.565, 22.772], [4.518, 7.065, 21.304], [5.891, 0.064, 22.776], [0.64, 0.064, 22.775], [0.744, 4.456, 14.686], [8.813, 10.487, 17.312], [8.796, 3.316, 14.434], [9.769, 7.064, 21.301], [8.83, 3.429, 16.595], [0.838, 6.312, 15.035], [4.997, 2.261, 13.423], [3.51, 8.724, 13.248], [5.834, 7.411, 14.638], [3.214, 7.136, 15.498], [5.982, 10.089, 14.396], [1.322, 2.833, 13.624], [7.639, 8.581, 14.4], [7.383, 3.561, 18.673], [9.276, 10.076, 14.631], [4.183, 6.609, 13.684], [5.047, 4.865, 14.05], [2.044, 6.532, 13.085], [4.801, 3.652, 19.139], [6.07, 5.643, 15.475], [6.221, 0.937, 12.439], [7.802, 2.336, 12.201], [10.164, 5.524, 17.045], [2.714, 5.253, 11.582]]}, "structure_after_r2SCAN": {"cell_angstrom": [10.5, 10.5, 28.0], "elements": "O O O O Si O O Si O O O Si O O Si O O Si O O O O O O O O O O Si O Si O Si O O Si O Si O O O O Si O Si O O Si O O Si Si Si O O Si O O O O O Si Si O Si Si O Si Si Si O O O O O O O O O O O Hf Hf O Hf Hf O O O O O O O O O O O O O Hf O Hf O Hf O O O Hf O O O O Hf O O O O O Hf O Hf O Hf Hf Hf Hf Hf Hf Hf Hf O O O Hf Hf O O Hf O O O Hf O Hf Ce Ce O O O O O Mg Ce O O Mg O O O Mg Ce O O Mg", "tags": "10111101010011110011001101001001100010001001010101010111000000010100100111211111222121211122212122222212121112221111221211211111212212222222111211111111111111111111", "positions_angstrom": [[1.016, 1.818, 9.911], [8.316, 8.392, 5.348], [4.298, 6.654, 11.74], [10.408, 3.087, 12.108], [0.428, 3.249, 10.495], [8.584, 4.969, 12.354], [6.318, 6.711, 5.17], [4.222, 3.548, 13.825], [1.421, 1.264, 5.423], [5.889, 0.342, 10.4], [6.534, 1.057, 5.848], [5.37, 5.598, 5.861], [3.554, 9.831, 9.928], [4.592, 5.574, 9.605], [8.753, 9.082, 11.426], [1.484, 4.411, 10.424], [9.181, 1.003, 5.49], [1.27, 0.757, 8.72], [9.928, 10.003, 12.04], [3.551, 3.293, 15.28], [0.269, 9.429, 5.624], [5.67, 9.144, 5.656], [7.439, 9.5, 12.261], [2.961, 7.463, 8.833], [2.613, 5.385, 7.464], [6.791, 6.33, 10.999], [7.86, 4.992, 8.026], [8.038, 2.604, 7.206], [5.319, 6.795, 10.529], [3.978, 0.631, 5.624], [2.709, 4.539, 6.08], [9.186, 6.146, 9.977], [2.392, 8.732, 9.705], [3.137, 3.019, 6.377], [5.168, 0.045, 7.922], [8.206, 8.943, 8.248], [1.198, 9.681, 9.172], [0.126, 0.5, 6.007], [1.202, 4.577, 5.488], [2.591, 0.856, 7.793], [2.148, 0.067, 18.984], [9.595, 8.329, 7.67], [6.825, 8.054, 5.931], [5.497, 8.241, 9.754], [2.78, 1.459, 6.292], [2.99, 3.81, 12.812], [8.992, 4.563, 5.686], [8.35, 6.196, 11.352], [10.44, 6.802, 5.696], [0.972, 0.997, 13.702], [10.389, 5.257, 6.169], [2.148, 8.153, 12.717], [3.793, 6.082, 8.305], [8.923, 7.553, 12.066], [9.53, 3.587, 9.701], [0.088, 10.217, 13.578], [3.939, 5.173, 5.192], [8.042, 10.459, 7.683], [7.034, 8.044, 7.56], [0.086, 0.824, 7.619], [4.993, 6.322, 7.262], [9.786, 8.22, 6.054], [7.77, 4.099, 6.676], [8.415, 9.024, 9.855], [9.235, 4.966, 8.895], [5.088, 9.85, 9.438], [6.305, 4.276, 6.018], [5.329, 0.082, 6.299], [8.89, 3.408, 12.762], [7.97, 1.132, 6.571], [10.423, 5.112, 7.803], [1.854, 8.218, 11.142], [10.183, 7.015, 19.074], [10.58, 3.547, 18.999], [6.134, 7.039, 22.697], [5.126, 1.796, 17.197], [2.66, 8.824, 17.351], [10.141, 0.03, 19.015], [9.253, 7.068, 15.144], [5.018, 7.03, 19.073], [8.896, 1.788, 20.934], [2.176, 8.785, 22.323], [4.763, 0.036, 21.224], [7.833, 1.648, 16.817], [10.01, 3.538, 21.224], [6.466, 5.236, 18.59], [6.174, 5.283, 20.741], [7.765, 8.778, 16.77], [2.207, 7.034, 18.947], [5.146, 5.328, 17.003], [8.576, 7.034, 22.749], [3.324, 0.036, 22.747], [3.647, 5.286, 20.935], [5.084, 8.707, 17.016], [0.883, 7.038, 22.695], [2.618, 2.165, 17.769], [6.134, 3.535, 22.698], [0.926, 8.784, 20.738], [3.324, 3.535, 22.751], [2.176, 5.285, 22.323], [8.575, 0.035, 22.747], [7.428, 8.785, 22.324], [10.315, 8.733, 17.127], [2.176, 1.784, 22.323], [7.721, 5.372, 16.724], [0.924, 5.286, 20.737], [5.055, 10.471, 19.084], [1.145, 8.796, 18.65], [3.526, 0.14, 15.633], [3.647, 1.787, 20.934], [8.898, 8.785, 20.934], [8.896, 5.287, 20.933], [4.454, 9.088, 15.025], [7.577, 10.468, 18.662], [2.589, 5.059, 17.498], [0.956, 8.772, 13.665], [8.575, 3.537, 22.75], [6.174, 1.778, 20.741], [3.664, 7.011, 17.497], [0.924, 1.777, 20.739], [3.952, 3.534, 17.173], [10.381, 1.583, 16.919], [7.427, 1.784, 22.325], [6.391, 8.781, 18.551], [3.642, 0.246, 17.587], [0.994, 5.404, 18.674], [0.915, 1.679, 18.648], [8.984, 7.084, 17.253], [4.761, 3.537, 21.227], [6.549, 1.78, 18.554], [3.324, 7.035, 22.748], [6.175, 8.784, 20.74], [7.522, 7.039, 18.709], [10.013, 0.037, 21.222], [7.427, 5.286, 22.325], [3.647, 8.786, 20.934], [0.884, 3.538, 22.693], [4.762, 7.038, 21.224], [6.134, 0.037, 22.696], [0.883, 0.036, 22.695], [0.764, 4.379, 14.709], [9.051, 10.473, 17.16], [8.813, 3.345, 14.392], [10.012, 7.036, 21.222], [9.053, 3.436, 16.54], [0.934, 6.279, 14.981], [5.013, 2.226, 13.346], [3.566, 8.722, 13.237], [5.97, 7.365, 14.575], [3.338, 7.078, 15.449], [6.096, 10.048, 14.375], [1.398, 2.847, 13.578], [7.752, 8.558, 14.381], [7.62, 3.539, 18.574], [9.383, 10.114, 14.729], [4.277, 6.565, 13.663], [5.196, 4.83, 13.972], [2.078, 6.538, 13.052], [5.044, 3.632, 19.064], [6.278, 5.588, 15.376], [6.293, 0.913, 12.422], [7.848, 2.352, 12.167], [10.38, 5.531, 16.994], [2.766, 5.27, 11.514]]}, "run_times": ["melt and quench of 2 cells with the learned potential PET-MAD, 64 runs (164 atoms): 2,116 to 5,305 s each on 4 vCPUs (AMD EPYC, Intel Xeon).", "r²SCAN relaxation, 128 runs (164 atoms): 418 to 20,547 s each on 16 vCPUs (AMD EPYC, Intel Xeon).", "HSE06 single point, 4 runs (164 atoms): 503 to 865 s each on 16 vCPUs (AMD EPYC, Intel Xeon)."]}